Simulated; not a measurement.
{"formula": "La2Co2Al", "space_group": "Cmmm", "property": "plasma frequency and Fermi velocity", "method": {"name": "r²SCAN", "program": "The DFT code and BoltzTraP2 26.3.1", "known_error": "In our tests on 28 metals, its plasma frequencies missed the measured ones by 13% in the median and were mostly too high, most of all in the magnets Fe and FeSn, at 1.7 and 2.6 times the measured."}, "notes": ["BoltzTraP2 interpolated the bands from 452 irreducible k-points. The sums over the Fermi surface are at 300 K, without spin–orbit coupling. The plasma frequency is Drude's, unscreened. All electrons are taken to have one mean free path λ, which isn't calculated. Correlations that make electrons heavier are left out.", "These are the figures of the magnetic order that is given, and can change much with that order.", "The remaining notes are on the crystal's structure and ground state.", "r²SCAN puts the magnetic metals Cr, Fe and Co too low in energy beside many of their compounds, so one that has been made can seem unstable, most of all where that element is among its competing phases.", "r²SCAN can give a metal moments that are too large, or that the real one lacks, and can choose the wrong order."], "structure": {"cell": {"a": 3.917, "b": 13.537, "c": 4.244}, "sites": [["La", "4i", 0, 0.1275, 0], ["Co", "4j", 0, 0.2918, 0.5], ["Al", "2c", 0.5, 0, 0.5]], "relaxed_in": "r²SCAN", "starting_structure": "a guess, made by putting other elements into a known structure and scaling its cell"}, "values": {"plasma_frequency_eV": 2.85, "rms_fermi_velocity_1e5_m_per_s": 3.76, "resistivity_times_mean_free_path_1e-16_ohm_m2": 23.8, "lowest_plasma_frequency_eV": 2.19, "highest_plasma_frequency_eV": 3.17, "resistivity_times_mean_free_path_along_best_axis_1e-16_ohm_m2": 19.7, "resistivity_times_mean_free_path_along_worst_axis_1e-16_ohm_m2": 38.4}, "ground_state": {"method": "r²SCAN", "program": "dft", "energy_above_hull_meV_per_atom": 119, "magnetic_order": "antiferromagnetic"}, "notes_on_the_results": {"notes": ["The plasma frequency is 3.17 eV along a, 3.09 along c and 2.19 along b, with a root mean square of 2.85. On their own k-mesh, these sums have 0.49 states per eV and atom at the Fermi level.", "The resistivity times λ is 19.7 × 10⁻¹⁶ Ω m² along c, 20.3 along a and 38.4 along b, with a harmonic mean of 23.8."]}, "run_times": {"this_property": ["r²SCAN single point with band energies, 5 runs (10 atoms, 432 k-points, spin-polarised): from 24 s (bands at 81 k-points) to 81 s (bands at 172 k-points) on 16 vCPUs, summing to 3.4 min.", "BoltzTraP2, band interpolation and Boltzmann transport, 3 runs (10 atoms, 14 bands): from 4 s (81 irreducible k-points) to 4 s (452 irreducible k-points) on 4 vCPUs (AMD EPYC), summing to 12 s.", "Together these used 55 vCPU-minutes."]}}